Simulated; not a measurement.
{"formula": "Y4PdTeSe2", "space_group": "P2/m", "property": "Bader charges", "method": {"name": "r²SCAN+rVV10, with Bader's analysis of the density", "program": "our DFT code", "known_error": "In our tests on over 100 crystals, our DFT code's and VASP's mean charges of an element differed by 0.01 e in the median, and by about 0.3 e at most, in perchlorates, where our DFT code's match a calculation with all the electrons."}, "notes": ["Sites are numbered by element in the order of the structure's list, and are given only where an element's atoms differ by 0.05 e or more.", "A Bader charge is not an oxidation state: in a salt it's usually smaller, and in an alloy it also counts how the atoms share the space.", "Our own script averages the atoms' charges, and gives any maximum of the density on a bond between two like atoms of a non-metal or metalloid to those atoms.", "Electrons between the atoms, as in an electride, count as an atom's unless the density has a maximum there.", "The values leave out spin–orbit coupling."], "values": {"mean_charges_e": {"Y": 1.7, "Pd": -2.11, "Te": -1.52, "Se": -1.59}, "charges_of_unlike_sites_e": {"Se1": -1.66, "Se2": -1.52}, "mean_basin_volumes_Å3": {"Y": 16.3, "Pd": 34.1, "Te": 38.0, "Se": 32.3}}, "structure": {"cell": {"a": 7.234, "b": 4.064, "c": 7.26, "beta": 108.87}, "sites": [["Y", "2m", 0.2322, 0, 0.7365], ["Y", "2n", 0.2284, 0.5, 0.2413], ["Pd", "1a", 0, 0, 0], ["Te", "1e", 0.5, 0.5, 0], ["Se", "1f", 0, 0.5, 0.5], ["Se", "1g", 0.5, 0, 0.5]], "relaxed_in": "r²SCAN+rVV10", "starting_structure": "a calculated one from the Alexandria database"}, "ground_state": {"method": "r²SCAN+rVV10", "program": "our DFT code", "energy_above_hull_meV_per_atom": 74, "magnetic_order": "none"}, "run_times": {"this_property": ["Our DFT code, r²SCAN+rVV10 single point with Bader charges (8 atoms, 420 k-points): 15 s on 16 vCPUs (AMD EPYC)."]}}